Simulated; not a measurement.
{"formula": "La2Y2Co", "space_group": "C2/m", "property": "relaxed structure and formation energy", "method": {"name": "r²SCAN", "program": "dft", "known_error": "On alloys and other crystals with few anions or none in our tests, it missed measured formation enthalpies by 0.05 eV per atom and volumes by 1.5% on average. Its competing phases and elements may have used any of our builds. Put on one zero, their energies agreed within 0.13 meV per atom in nine of ten, but about one magnetic run in fifty ended in another state."}, "notes": ["A learned potential took the relaxation's first steps, and DFT finished it. No distortion of lower symmetry was looked for, except any that an order of spins or orbitals brings, so the crystal may be unstable against one.", "The hull is built from a list of measured and predicted phases of these elements, in the same method. Most of those were relaxed by a learned potential and then loosely by DFT, which in a few left the potential's cell as it was.", "In our tests the cohesive energies of 22 transition metals missed by 0.4 eV per atom on average, and a compound carries its elements' errors in proportion.", "The states at the Fermi level are averaged over about 0.1 eV.", "A label such as La1 counts that element's sites, in the structure's order.", "The formation energy is relative to double hcp La, hcp Y (ferromagnetic in r²SCAN, unlike the real metal; the moments lower that metal by about 40 meV per Y atom) and ferromagnetic fcc Co (lower in r²SCAN than its usual form).", "Our list of phases has no other structure of this formula, so none was compared.", "r²SCAN puts the magnetic metals Cr, Fe and Co too low in energy beside many of their compounds, so one that has been made can seem unstable, most of all where that element is among its competing phases. In our tests, the formation energies of CoSb, Co₂P, Zr₂Co, HfCo₂, FeGe, FeSi and Cr₃Si lay about 0.1 to 0.2 eV per atom above measured ones, but those of Pt's alloys with Cr or Fe (CrPt₃, FePt, FePt₃ and Fe₃Pt) lay about as far below."], "caution": "Some of these results are doubtful; see the notes after them.", "values": {"formation_energy_eV_per_atom": 0.027, "energy_above_hull_meV_per_atom": 75, "cohesive_energy_eV_per_atom": 4.14, "band_gap_eV": 0.0, "states_at_fermi_level_per_eV_per_atom": 1.16, "unenhanced_sommerfeld_coefficient_mJ_per_K2_per_mol_of_atoms": 2.74, "density_g_per_cm3": 5.53, "volume_Å3_per_atom": 30.91, "magnetic_order": "ferromagnetic", "kind_of_order_is_decided_in_this_method": true, "net_moment_μB_per_formula_unit": 0.37, "dimensions_of_bonding": 3, "is_polar": false, "nearest_neighbours_Å": {"La–Co": 2.69, "Y–Co": 2.7}, "neighbours": {"La1": "1 Co at 2.75 Å, 7 Y at 3.66 to 3.78 Å and 1 La at 3.92 Å", "La2": "2 Co at 2.69 Å (99° apart), 6 Y at 3.49 to 3.87 Å and 2 La at 3.68 Å", "Y1": "1 Co at 2.72 Å, 6 La at 3.63 to 3.87 Å and 4 Y at 3.71 Å", "Y2": "2 Co at 2.70 Å (99° apart), 7 La at 3.49 to 3.78 Å and 2 Y at 3.71 Å", "Co": "3 La (2 at 2.69 and 1 at 2.75 Å) and 3 Y (2 at 2.70 and 1 at 2.72 Å)"}, "lowest_mixture_of_other_formulas": [{"formula": "La4Co", "space_group": "I4_1/amd", "share_of_atoms": 0.5, "formation_energy_eV_per_atom": -0.05, "structure_is_from": "Alexandria"}, {"formula": "Y", "share_of_atoms": 0.3}, {"formula": "YCo", "space_group": "R-3m", "share_of_atoms": 0.2, "formation_energy_eV_per_atom": -0.116, "structure_is_from": "the Materials Project"}], "energy_above_that_mixture_meV_per_atom": 75}, "structure": {"cell": {"a": 24.334, "b": 4.103, "c": 6.194, "beta": 89.3}, "sites": [["La", "4i", 0.0532, 0, 0.2597], ["La", "4i", 0.3107, 0, 0.5582], ["Y", "4i", 0.1876, 0, 0.9585], ["Y", "4i", 0.4291, 0, 0.2332], ["Co", "4i", 0.1277, 0, 0.5901]], "relaxed_in": "r²SCAN", "before_relaxation": {"source": "a calculated one from the Alexandria database", "space_group": "C2/m", "cell": {"a": 23.901, "b": 4.319, "c": 5.962, "beta": 92.62}, "sites": [["La", "4i", 0.0525, 0, 0.2617], ["La", "4i", 0.3108, 0, 0.5411], ["Y", "4i", 0.1891, 0, 0.9758], ["Y", "4i", 0.4292, 0, 0.2298], ["Co", "4i", 0.1262, 0, 0.5958]]}}, "notes_on_the_results": {"notes": ["DFT often gives a metal weak moments that the real one lacks, so this one's may not be real."]}, "run_times": {"relaxation_and_ground_state": ["The learned potential PET-OMat, first guess at the structure, which DFT may not use (10 atoms): 7 s on 4 vCPUs (AMD EPYC).", "r²SCAN single point, 2 runs (10 atoms): 17 s (120 k-points, light settings) and 27 s (36 k-points, spin-polarised) on 4 vCPUs (AMD EPYC).", "r²SCAN single point, 12 runs (10 atoms): from 14 s (336 k-points) to 51 s (336 k-points, spin-polarised) on 16 vCPUs, summing to 4.9 min.", "r²SCAN relaxation, 2 runs (10 atoms, 120 k-points): 21 s (6 steps) and 55 s (spin-polarised, 7 steps) on 16 vCPUs (AMD EPYC).", "r²SCAN single point with band energies (10 atoms, 336 k-points, bands at 214 k-points, spin-polarised): 75 s on 16 vCPUs (AMD EPYC).", "Together these used 2.0 vCPU-hours."]}}